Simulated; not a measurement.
{"formula": "Fe4BiSb12", "space_group": "Im-3", "property": "electric field gradients and quadrupole couplings", "method": {"name": "r²SCAN", "program": "dft", "known_error": "In our tests on 74 crystals, none a known magnet or with a U, 83 quadrupole couplings lay typically 10% from the measured ones, but small ones can be far off, and in four salts with nearly degenerate d orbitals Fe's Mössbauer splittings were mostly 1.6 to 3 times too large."}, "notes": ["The gradients are for atoms at rest. Vzz is the tensor's principal value of largest size. A coupling is the size of eQVzz/h, for the isotope's tabulated quadrupole moment Q (Stone, IAEA, INDC(NDS)-0833, 2021).", "Spin–orbit coupling is left out, which can move the gradients at and beside Bi and Sb. In our tests it moved some heavy elements' by next to nothing, and Bi's in Bi₂Se₃ by over half.", "The gradients are those of the magnetic state, whose order, uneven filling of the orbitals or slight distortion can give a site a gradient or an asymmetry that the structure's symmetry forbids. Where it makes a site's atoms differ, the largest is given. An NQR line leaves out the hyperfine field of that order, which would split it.", "The remaining notes are on the crystal's structure and ground state.", "r²SCAN puts the magnetic metals Cr, Fe and Co too low in energy beside many of their compounds, so one that has been made can seem unstable, most of all where that element is among its competing phases.", "r²SCAN can give a metal moments that are too large, or that the real one lacks, and can choose the wrong order."], "caution": "Some of these results are doubtful; see the notes after them.", "structure": {"cell": {"a": 9.286}, "sites": [["Fe", "8c", 0.25, 0.25, 0.25], ["Bi", "2a", 0, 0, 0], ["Sb", "24g", 0, 0.157, 0.3362]], "relaxed_in": "r²SCAN", "starting_structure": "a calculated one from the Alexandria database"}, "values": {"sites": {"Fe": {"Vzz_1e21_V_per_m2": 5.67, "asymmetry": 0.0}, "Bi": {"Vzz_1e21_V_per_m2": 0.0}, "Sb": {"Vzz_1e21_V_per_m2": -20.1, "asymmetry": 0.73, "Vzz_axis": "along ⟨100⟩", "isotope": "121Sb", "quadrupole_coupling_size_MHz": 264, "highest_NQR_line_MHz": 73.0}}}, "ground_state": {"method": "r²SCAN", "program": "dft", "energy_above_hull_meV_per_atom": 100, "magnetic_order": "antiferromagnetic"}, "notes_on_the_results": {"notes": ["By Löwdin's projections, Sb's p orbital along the axis of Vzz holds 1.24 electrons, and the two across it 1.05 each on average. These counts move charge from anions to cations, so they compare only between sites with like neighbours, and to about 0.03 electron. In our tests an imbalance of under 0.2 electron followed the gradient poorly.", "At Fe, a coarser mesh of k-points may change the gradient by up to a quarter, or by 0.04 × 10²¹ V/m² where it is small."]}, "run_times": {"this_property": ["r²SCAN single point with electric field gradients, 2 runs (34 atoms, spin-polarised): 31 s (128 k-points) and 51 s (5×5×5 k-mesh) on 16 vCPUs.", "r²SCAN single point (34 atoms, 108 k-points, spin-polarised): 35 s on 16 vCPUs (AMD EPYC).", "Together these used 31 vCPU-minutes."]}}